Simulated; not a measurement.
{"series": "Core levels after adsorption of compounds of Hf on bare cubic TaN(100), distorted", "what_changes": "the ligands", "about": "These values are gathered from the members' own records, and the series may have further members that aren't given here. A pair of members is compared in the methods that have both. The methods disagree on it if two put it in opposite orders, each by more than any stated margin, and it's otherwise too close to tell if one is within that margin. Signs are counted likewise. A percentage is null where the mean size is within the margin. Agreement between methods doesn't show that they're right.", "quantities": [{"quantity": "Hf 4f7/2 binding energy from the Fermi level, in eV", "methods_and_checks": ["Plane-wave PAW DFT in VASP 6.6.1, as the difference of total energies with and without a core hole, corrected on a surface for the hole's periodic images. Each functional takes the same structure, which r²SCAN+rVV10 in our DFT code relaxed, mostly from a learned potential's proposal. Each element's binding energies are tied to one measured line, so the functionals' agreement on their size shows little, and it's their changes between members that test them. The runs have a frozen core, and on our test molecules r²SCAN's 2p shifts of Al, Si, P and S were on average 6 to 7% larger than all-electron PySCF's, by up to 0.6 eV, and some metals' were off by as large a share or more. A small shift whose initial- and final-state parts nearly cancel can be off by a larger one. A member with unlike atoms of an element gives the sort that its note names. Unless the quantity names an element, that atom can be of another element from one member to the next, as the one that binds comes first. Outside metals each face has its own zero, its vacuum level, so a change of binding energy between faces includes that of their potentials, and spectra wouldn't show it as it stands. Members can differ in their site and coverage, and their own records have the known errors."], "members": [{"member": "HfCl4", "note": "4f7/2 of Hf in HfCl4, bonded to 4 Cl, and to N of the surface; its own record has a doubt; its sort is unchecked against measurements. Here the slab is probably too thin or too distorted, so Ta's lines may be off by 0.8 eV, which can be most of a shift, and others are less sure.", "r²SCAN": 15.65, "RPBE": 15.52, "PBEsol": 15.45}, {"member": "HfI4", "note": "4f7/2 of Hf in HfI4, bonded to 4 I, and to N of the surface; its own record has a doubt; its sort is unchecked against measurements. Here the slab is probably too thin or too distorted, so Ta's lines may be off by 0.8 eV, which can be most of a shift, and others are less sure.", "r²SCAN": 15.43, "RPBE": 15.3, "PBEsol": 15.26}, {"member": "Hf(NMe2)4", "note": "4f7/2 of Hf in Hf(NMe2)4, bonded to 4 N, and to N of the surface; its own record has a doubt; its sort is unchecked against measurements. Here the slab is probably too thin or too distorted, so Ta's lines may be off by 0.8 eV, which can be most of a shift, and others are less sure.", "r²SCAN": 15.93, "RPBE": 15.77, "PBEsol": 15.63}, {"member": "HfCp(NMe2)3", "note": "4f7/2 of Hf in HfCp(NMe2)3, bonded to 3 N and 5 C, and to N of the surface; its own record has a doubt; its sort is unchecked against measurements. Here the slab is probably too thin or too distorted, so Ta's lines may be off by 0.8 eV, which can be most of a shift, and others are less sure.", "r²SCAN": 15.78, "RPBE": 15.63, "PBEsol": 15.51}, {"member": "Hf(NEtMe)4", "note": "4f7/2 of Hf in Hf(NEtMe)4, bonded to 4 N, and to N of the surface; its own record has a doubt; its sort is unchecked against measurements. Here the slab is probably too thin or too distorted, so Ta's lines may be off by 0.8 eV, which can be most of a shift, and others are less sure.", "r²SCAN": 15.89, "RPBE": 15.74, "PBEsol": 15.6}], "agreement": {"margin": 0.1, "all methods": {"on_each_member's_sign": {"agree": 5, "disagree": 0}, "on_each_pair's_order": {"agree": 7, "disagree": 0, "too_close_to_tell": 3}}, "RPBE against r²SCAN": {"on_each_member's_sign": {"agree": 5, "disagree": 0}, "on_each_pair's_order": {"agree": 9, "disagree": 0, "too_close_to_tell": 1}, "mean_difference": -0.144, "mean_absolute_difference_as_percent_of_the_mean_size": 0.9, "mean_absolute_difference_in_changes_between_members_as_percent_of_their_mean_size": 6.5}, "PBEsol against r²SCAN": {"on_each_member's_sign": {"agree": 5, "disagree": 0}, "on_each_pair's_order": {"agree": 7, "disagree": 0, "too_close_to_tell": 3}, "mean_difference": -0.246, "mean_absolute_difference_as_percent_of_the_mean_size": 1.6, "mean_absolute_difference_in_changes_between_members_as_percent_of_their_mean_size": 28.2}}}, {"quantity": "shift of the named atom's line from the free molecule's, in eV", "methods_and_checks": ["Plane-wave PAW DFT in VASP 6.6.1, as the difference of total energies with and without a core hole, corrected on a surface for the hole's periodic images. Each functional takes the same structure, which r²SCAN+rVV10 in our DFT code relaxed, mostly from a learned potential's proposal. Each element's binding energies are tied to one measured line, so the functionals' agreement on their size shows little, and it's their changes between members that test them. The runs have a frozen core, and on our test molecules r²SCAN's 2p shifts of Al, Si, P and S were on average 6 to 7% larger than all-electron PySCF's, by up to 0.6 eV, and some metals' were off by as large a share or more. A small shift whose initial- and final-state parts nearly cancel can be off by a larger one. A member with unlike atoms of an element gives the sort that its note names. Unless the quantity names an element, that atom can be of another element from one member to the next, as the one that binds comes first. Outside metals each face has its own zero, its vacuum level, so a change of binding energy between faces includes that of their potentials, and spectra wouldn't show it as it stands. Members can differ in their site and coverage, and their own records have the known errors."], "members": [{"member": "HfCl4", "note": "4f7/2 of Hf in HfCl4, bonded to 4 Cl, and to N of the surface; counted from free HfCl4's Hf bonded to 4 Cl; its own record has a doubt; its sort is unchecked against measurements. Here the slab is probably too thin or too distorted, so Ta's lines may be off by 0.8 eV, which can be most of a shift, and others are less sure.", "r²SCAN": -5.34, "RPBE": -5.22, "PBEsol": -4.94}, {"member": "HfI4", "note": "4f7/2 of Hf in HfI4, bonded to 4 I, and to N of the surface; counted from free HfI4's Hf bonded to 4 I; its own record has a doubt; its sort is unchecked against measurements. Here the slab is probably too thin or too distorted, so Ta's lines may be off by 0.8 eV, which can be most of a shift, and others are less sure.", "r²SCAN": -4.59, "RPBE": -4.44, "PBEsol": -4.21}, {"member": "Hf(NMe2)4", "note": "4f7/2 of Hf in Hf(NMe2)4, bonded to 4 N, and to N of the surface; counted from free Hf(NMe2)4's Hf bonded to 4 N; its own record has a doubt; its sort is unchecked against measurements. Here the slab is probably too thin or too distorted, so Ta's lines may be off by 0.8 eV, which can be most of a shift, and others are less sure.", "r²SCAN": -0.99, "RPBE": -1.06, "PBEsol": -0.8}, {"member": "HfCp(NMe2)3", "note": "4f7/2 of Hf in HfCp(NMe2)3, bonded to 3 N and 5 C, and to N of the surface; counted from free HfCp(NMe2)3's Hf bonded to 3 N and 5 C; its own record has a doubt; its sort is unchecked against measurements. Here the slab is probably too thin or too distorted, so Ta's lines may be off by 0.8 eV, which can be most of a shift, and others are less sure.", "r²SCAN": -1.39, "RPBE": -1.43, "PBEsol": -1.17}, {"member": "Hf(NEtMe)4", "note": "4f7/2 of Hf in Hf(NEtMe)4, bonded to 4 N, and to N of the surface; counted from free Hf(NEtMe)4's Hf bonded to 4 N; its own record has a doubt; its sort is unchecked against measurements. Here the slab is probably too thin or too distorted, so Ta's lines may be off by 0.8 eV, which can be most of a shift, and others are less sure.", "r²SCAN": -0.96, "RPBE": -1.02, "PBEsol": -0.77}], "agreement": {"margin": 0.1, "all methods": {"on_each_member's_sign": {"agree": 5, "disagree": 0}, "on_each_pair's_order": {"agree": 9, "disagree": 0, "too_close_to_tell": 1}}, "RPBE against r²SCAN": {"on_each_member's_sign": {"agree": 5, "disagree": 0}, "on_each_pair's_order": {"agree": 9, "disagree": 0, "too_close_to_tell": 1}, "mean_difference": 0.02, "mean_absolute_difference_as_percent_of_the_mean_size": 3.3, "mean_absolute_difference_in_changes_between_members_as_percent_of_their_mean_size": 5.0}, "PBEsol against r²SCAN": {"on_each_member's_sign": {"agree": 5, "disagree": 0}, "on_each_pair's_order": {"agree": 9, "disagree": 0, "too_close_to_tell": 1}, "mean_difference": 0.276, "mean_absolute_difference_as_percent_of_the_mean_size": 10.4, "mean_absolute_difference_in_changes_between_members_as_percent_of_their_mean_size": 4.9}}}, {"quantity": "shift from the substrate's own line, of a surface atom that the species has changed, in eV", "methods_and_checks": ["Plane-wave PAW DFT in VASP 6.6.1, as the difference of total energies with and without a core hole, corrected on a surface for the hole's periodic images. Each functional takes the same structure, which r²SCAN+rVV10 in our DFT code relaxed, mostly from a learned potential's proposal. Each element's binding energies are tied to one measured line, so the functionals' agreement on their size shows little, and it's their changes between members that test them. The runs have a frozen core, and on our test molecules r²SCAN's 2p shifts of Al, Si, P and S were on average 6 to 7% larger than all-electron PySCF's, by up to 0.6 eV, and some metals' were off by as large a share or more. A small shift whose initial- and final-state parts nearly cancel can be off by a larger one. A member with unlike atoms of an element gives the sort that its note names. Unless the quantity names an element, that atom can be of another element from one member to the next, as the one that binds comes first. Outside metals each face has its own zero, its vacuum level, so a change of binding energy between faces includes that of their potentials, and spectra wouldn't show it as it stands. Members can differ in their site and coverage, and their own records have the known errors."], "members": [{"member": "HfCl4", "note": "4f7/2 of surface Ta bonded to 5 N, and to Cl of the species; its own record has a doubt; its sort is unchecked against measurements. Here the slab is probably too thin or too distorted, so Ta's lines may be off by 0.8 eV, which can be most of a shift, and others are less sure.", "r²SCAN": -0.22, "RPBE": -0.22, "PBEsol": -0.21}, {"member": "HfI4", "note": "4f7/2 of surface Ta bonded to 5 N, and to I of the species; its own record has a doubt; its sort is unchecked against measurements. Here the slab is probably too thin or too distorted, so Ta's lines may be off by 0.8 eV, which can be most of a shift, and others are less sure.", "r²SCAN": -0.22, "RPBE": -0.22, "PBEsol": -0.21}, {"member": "Hf(NMe2)4", "note": "4f7/2 of surface Ta bonded to 5 N, and to N of the species; its own record has a doubt; its sort is unchecked against measurements. Here the slab is probably too thin or too distorted, so Ta's lines may be off by 0.8 eV, which can be most of a shift, and others are less sure.", "r²SCAN": -0.1, "RPBE": -0.14, "PBEsol": -0.16}, {"member": "HfCp(NMe2)3", "note": "4f7/2 of surface Ta bonded to 5 N, and to N of the species; its own record has a doubt; its sort is unchecked against measurements. Here the slab is probably too thin or too distorted, so Ta's lines may be off by 0.8 eV, which can be most of a shift, and others are less sure.", "r²SCAN": -0.19, "RPBE": -0.23, "PBEsol": -0.24}, {"member": "Hf(NEtMe)4", "note": "4f7/2 of surface Ta bonded to 5 N, and to N of the species; its own record has a doubt; its sort is unchecked against measurements. Here the slab is probably too thin or too distorted, so Ta's lines may be off by 0.8 eV, which can be most of a shift, and others are less sure.", "r²SCAN": -0.05, "RPBE": -0.1, "PBEsol": -0.11}], "agreement": {"margin": 0.1, "all methods": {"on_each_member's_sign": {"agree": 3, "disagree": 0, "too_close_to_tell": 2}, "on_each_pair's_order": {"agree": 1, "disagree": 0, "too_close_to_tell": 9}}, "RPBE against r²SCAN": {"on_each_member's_sign": {"agree": 3, "disagree": 0, "too_close_to_tell": 2}, "on_each_pair's_order": {"agree": 3, "disagree": 0, "too_close_to_tell": 7}, "mean_difference": -0.026, "mean_absolute_difference_as_percent_of_the_mean_size": 16.7, "mean_absolute_difference_in_changes_between_members_as_percent_of_their_mean_size": null}, "PBEsol against r²SCAN": {"on_each_member's_sign": {"agree": 3, "disagree": 0, "too_close_to_tell": 2}, "on_each_pair's_order": {"agree": 1, "disagree": 0, "too_close_to_tell": 9}, "mean_difference": -0.03, "mean_absolute_difference_as_percent_of_the_mean_size": 24.4, "mean_absolute_difference_in_changes_between_members_as_percent_of_their_mean_size": null}}}, {"quantity": "N 1s binding energy from the Fermi level, in eV", "methods_and_checks": ["Plane-wave PAW DFT in VASP 6.6.1, as the difference of total energies with and without a core hole, corrected on a surface for the hole's periodic images. Each functional takes the same structure, which r²SCAN+rVV10 in our DFT code relaxed, mostly from a learned potential's proposal. Each element's binding energies are tied to one measured line, so the functionals' agreement on their size shows little, and it's their changes between members that test them. The runs have a frozen core, and on our test molecules r²SCAN's 2p shifts of Al, Si, P and S were on average 6 to 7% larger than all-electron PySCF's, by up to 0.6 eV, and some metals' were off by as large a share or more. A small shift whose initial- and final-state parts nearly cancel can be off by a larger one. A member with unlike atoms of an element gives the sort that its note names. Unless the quantity names an element, that atom can be of another element from one member to the next, as the one that binds comes first. Outside metals each face has its own zero, its vacuum level, so a change of binding energy between faces includes that of their potentials, and spectra wouldn't show it as it stands. Members can differ in their site and coverage, and their own records have the known errors."], "members": [{"member": "Hf(NMe2)4", "note": "1s of N in Hf(NMe2)4, bonded to 2 C and Hf, and to Ta of the surface; the mean of 2 at 399.24 and 1 at 399.94 in r²SCAN; its own record has a doubt; its sort is unchecked against measurements. Here the slab is probably too thin or too distorted, so Ta's lines may be off by 0.8 eV, which can be most of a shift, and others are less sure. With a hole in every cell the work function is under 2 eV, so the species probably draws too many electrons.", "r²SCAN": 399.48, "RPBE": 399.43, "PBEsol": 399.49}, {"member": "HfCp(NMe2)3", "note": "1s of N in HfCp(NMe2)3, bonded to 2 C and Hf, and to Ta of the surface; its own record has a doubt; its sort is unchecked against measurements. Here the slab is probably too thin or too distorted, so Ta's lines may be off by 0.8 eV, which can be most of a shift, and others are less sure.", "r²SCAN": 399.02, "RPBE": 398.99, "PBEsol": 399.09}, {"member": "Hf(NEtMe)4", "note": "1s of N in Hf(NEtMe)4, bonded to 2 C and Hf, and to Ta of the surface; the mean of 2 at 399.21 and 1 at 399.80 in r²SCAN; its own record has a doubt; its sort is unchecked against measurements. Here the slab is probably too thin or too distorted, so Ta's lines may be off by 0.8 eV, which can be most of a shift, and others are less sure. With a hole in every cell the work function is under 2 eV, so the species probably draws too many electrons.", "r²SCAN": 399.4, "RPBE": 399.35, "PBEsol": 399.43}], "agreement": {"margin": 0.1, "all methods": {"on_each_member's_sign": {"agree": 3, "disagree": 0}, "on_each_pair's_order": {"agree": 2, "disagree": 0, "too_close_to_tell": 1}}, "RPBE against r²SCAN": {"on_each_member's_sign": {"agree": 3, "disagree": 0}, "on_each_pair's_order": {"agree": 2, "disagree": 0, "too_close_to_tell": 1}, "mean_difference": -0.0433, "mean_absolute_difference_as_percent_of_the_mean_size": 0.0, "mean_absolute_difference_in_changes_between_members_as_percent_of_their_mean_size": 4.3}, "PBEsol against r²SCAN": {"on_each_member's_sign": {"agree": 3, "disagree": 0}, "on_each_pair's_order": {"agree": 2, "disagree": 0, "too_close_to_tell": 1}, "mean_difference": 0.0367, "mean_absolute_difference_as_percent_of_the_mean_size": 0.0, "mean_absolute_difference_in_changes_between_members_as_percent_of_their_mean_size": 13.0}}}, {"quantity": "C 1s binding energy from the Fermi level, in eV", "methods_and_checks": ["Plane-wave PAW DFT in VASP 6.6.1, as the difference of total energies with and without a core hole, corrected on a surface for the hole's periodic images. Each functional takes the same structure, which r²SCAN+rVV10 in our DFT code relaxed, mostly from a learned potential's proposal. Each element's binding energies are tied to one measured line, so the functionals' agreement on their size shows little, and it's their changes between members that test them. The runs have a frozen core, and on our test molecules r²SCAN's 2p shifts of Al, Si, P and S were on average 6 to 7% larger than all-electron PySCF's, by up to 0.6 eV, and some metals' were off by as large a share or more. A small shift whose initial- and final-state parts nearly cancel can be off by a larger one. A member with unlike atoms of an element gives the sort that its note names. Unless the quantity names an element, that atom can be of another element from one member to the next, as the one that binds comes first. Outside metals each face has its own zero, its vacuum level, so a change of binding energy between faces includes that of their potentials, and spectra wouldn't show it as it stands. Members can differ in their site and coverage, and their own records have the known errors."], "members": [{"member": "Hf(NMe2)4", "note": "1s of C in Hf(NMe2)4, bonded to 3 H and N; its own record has a doubt; its sort is unchecked against measurements. Here the slab is probably too thin or too distorted, so Ta's lines may be off by 0.8 eV, which can be most of a shift, and others are less sure. With a hole in every cell the work function is under 2 eV, so the species probably draws too many electrons.", "r²SCAN": 287.2, "RPBE": 286.98, "PBEsol": 286.98}, {"member": "HfCp(NMe2)3", "note": "1s of C in HfCp(NMe2)3, bonded to 3 H and N; its own record has a doubt; its sort is unchecked against measurements. Here the slab is probably too thin or too distorted, so Ta's lines may be off by 0.8 eV, which can be most of a shift, and others are less sure.", "r²SCAN": 286.19, "RPBE": 286.08, "PBEsol": 285.98}, {"member": "Hf(NEtMe)4", "note": "1s of C in Hf(NEtMe)4, bonded to 3 H and N; its own record has a doubt; its sort is unchecked against measurements. Here the slab is probably too thin or too distorted, so Ta's lines may be off by 0.8 eV, which can be most of a shift, and others are less sure. With a hole in every cell the work function is under 2 eV, so the species probably draws too many electrons.", "r²SCAN": 286.29, "RPBE": 286.16, "PBEsol": 286.05}], "agreement": {"margin": 0.1, "all methods": {"on_each_member's_sign": {"agree": 3, "disagree": 0}, "on_each_pair's_order": {"agree": 2, "disagree": 0, "too_close_to_tell": 1}}, "RPBE against r²SCAN": {"on_each_member's_sign": {"agree": 3, "disagree": 0}, "on_each_pair's_order": {"agree": 2, "disagree": 0, "too_close_to_tell": 1}, "mean_difference": -0.153, "mean_absolute_difference_as_percent_of_the_mean_size": 0.1, "mean_absolute_difference_in_changes_between_members_as_percent_of_their_mean_size": 10.9}, "PBEsol against r²SCAN": {"on_each_member's_sign": {"agree": 3, "disagree": 0}, "on_each_pair's_order": {"agree": 2, "disagree": 0, "too_close_to_tell": 1}, "mean_difference": -0.223, "mean_absolute_difference_as_percent_of_the_mean_size": 0.1, "mean_absolute_difference_in_changes_between_members_as_percent_of_their_mean_size": 3.0}}}]}